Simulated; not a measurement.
{"title": "As₂(g) → As₂*, on AlAs(001)-c(4×4)β", "sort": "adsorption of a growth species", "process": "epitaxy on AlAs from the vapour, or its doping, pretreatment or contamination", "equation": "As₂(g) → As₂*", "surface": "AlAs(001)-c(4×4)β: blocks of three As dimers on a whole layer of As. It is clean. In the equation, * marks a group on the surface.", "molecules": ["diarsenic"], "series": [{"series": "adsorption of a growth species, as the crystal changes (reaction: As₂(g) → As₂*; face: (001)-c(4×4)β; cover: none)", "what_changes": "the crystal", "here": "AlAs"}, {"series": "adsorption of a growth species, as the reaction changes (crystal: AlAs; face: (001)-c(4×4)β; cover: none)", "what_changes": "the reaction", "here": "As₂(g) → As₂*"}, {"series": "adsorption of a growth species, as the face changes (reaction: As₂(g) → As₂*; crystal: AlAs; cover: none)", "what_changes": "the face", "here": "(001)-c(4×4)β"}], "method": {"slab": "The slab has 8 atomic layers, and was built at the bulk's r²SCAN+rVV10 lattice constants. Its lowest two layers are held, as is the underside's ending of H on three dangling bonds in four. The top's reconstruction and cover were chosen, and weren't tested against others. For this record DFT relaxed all but the 28 held atoms of the slab's 74 (Al₂₄As₃₈H₁₂), in a periodic cell of 11.33 by 11.33 Å at 90° (1.28 nm²) that is 25 Å high.", "dft": "Plane-wave PAW DFT in our DFT code, with a cutoff of 510 eV (around which the plane waves fade out), a 2×2 mesh of k-points shifted from Γ by 0.5 and 0.5 of a step, Gaussian smearing of 0.02 eV and a dipole correction. Each gas is one molecule in a box, at the same cutoff. Structures were converged on r²SCAN+rVV10's own forces, to 0.03 eV/Å unless a doubt says otherwise, by our optimiser, in which a learned potential only chooses the next point. Each energy is then a single point with a search for lower electronic states, magnetic ones included. The values in HSE06-D3(BJ), rev-vdW-DF2, RPBE and ωB97M-V are such single points on r²SCAN+rVV10's structures, and not those methods' own minima or saddles. RPBE has no dispersion term, so can put a state that dispersion binds, as it does a large adsorbed molecule, far too high.", "search": "Where a state's sites or forms were searched, that was done with the potential PET-MAD (PET-MAD-S 1.6, learned from r²SCAN without spin), with D3(BJ) added. DFT relaxed the lowest few, and its lowest is given, passing over any that were seen to have split or swapped atoms. A lower form may exist. Further starts, with the molecule across two opened dimers, were built by rule. The potential also began with the molecule inside the surface's bonds, and from the forms that like molecules took on like faces."}, "known_errors": ["This sort of step hasn't been checked against measurements. Where 17 of our saddles' energies from the gas were set against experiments, mostly for small molecules on silicon and metals, r²SCAN+rVV10 was off by 0.38 eV on average (70% of their mean size), and too low in 16. On the same structures the error was 0.30 eV (55%) in rev-vdW-DF2, 0.28 eV (51%) in RPBE.", "On our structures, mostly of non-metals, VASP's single points repeated 133 of r²SCAN+rVV10's barriers to 0.008 eV on average (1% of their mean size), and 159 reaction energies to 0.012 eV (1%). A finer k-mesh moved such values by under 0.01 eV on average (under 1%), and by 0.17 eV at most.", "Energies are electronic ones, extrapolated to no smearing, with no zero-point, thermal or entropy terms and no spin–orbit coupling. They hold for this slab and coverage, and the slab's size wasn't varied for this case."], "doubts": ["Some of these results are doubtful; see the notes after them."], "values": [{"quantity": "adsorption energy", "definition": "The energy with the molecule in the lowest place that was found, less that of the surface and the molecule apart, so it's negative where it binds. No path from the gas was calculated.", "eV": {"r²SCAN+rVV10": -1.95, "HSE06-D3(BJ)": -2.35, "rev-vdW-DF2": -1.69, "RPBE": -0.98, "ωB97M-V": -1.8}, "agreement": "The slab's 4 methods with dispersion agree on the sign, and span 0.66 eV, or 34% of r²SCAN+rVV10's value. RPBE, without dispersion, has the same sign as r²SCAN+rVV10."}], "states": {"about": "All of these are r²SCAN+rVV10's, unless a key names another method. An atom's number is its place in the cell, and a bonded neighbour is any atom within about 1.3 times the sum of the covalent radii, which at a saddle can be a mere contact. Bader's charges are left out where their basins were doubtful, and on a slab with covalent bonds between like atoms, where their signs can mislead. Löwdin's are on another scale, and are too positive by the electrons that their orbitals miss, as their mean shows. A slab's gap and edges are those of the whole thin slab at its k-points, surface states and underside included, so they aren't the material's own. Those points omit Γ, so they can overstate even the slab's gap, and serve only to compare states. Where a molecule has no bound empty level, its LUMO is a state of its box. The dipole is the whole cell's, and is positive where its positive end is on top.", "each": [{"state": "the surface", "formula": "Al₂₄As₃₈H₁₂", "forms_relaxed_by_dft": 1, "loewdin_charges_e": {"mean of all atoms": 0.03}, "gap_eV": {"r²SCAN+rVV10": 1.21, "HSE06-D3(BJ)": 1.66}, "band_edges_from_the_vacuum_eV": {"r²SCAN+rVV10": {"highest_filled": -5.33, "lowest_empty": -4.13}, "HSE06-D3(BJ)": {"highest_filled": -5.56, "lowest_empty": -3.9}}, "dipole_e_Å": -0.38}, {"state": "As₂ in the gas", "formula": "As₂", "bonded_neighbours_Å": {"As1": "As2 2.09", "As2": "As1 2.09"}, "loewdin_charges_e": {"As1": 0.06, "As2": 0.06, "mean of all atoms": 0.06}, "homo_lumo_gap_eV": {"r²SCAN+rVV10": 3.47, "HSE06-D3(BJ)": 4.04}}, {"state": "As₂ on the surface", "formula": "Al₂₄As₄₀H₁₂", "forms_relaxed_by_dft": 10, "bonded_neighbours_Å": {"As75": "As1 2.51, As5 2.51, As76 2.52", "As76": "As4 2.51, As6 2.51, As75 2.52"}, "loewdin_charges_e": {"As75": 0.06, "As76": 0.04, "mean of all atoms": 0.03}, "gap_eV": {"r²SCAN+rVV10": 1.33, "HSE06-D3(BJ)": 1.8}, "band_edges_from_the_vacuum_eV": {"r²SCAN+rVV10": {"highest_filled": -5.31, "lowest_empty": -3.97}, "HSE06-D3(BJ)": {"highest_filled": -5.54, "lowest_empty": -3.75}}, "dipole_e_Å": -0.34, "positions_Å": "As1 6.02 -0.06 16.81; As4 5.52 -5.63 16.77; As5 2.98 -3.10 16.83; As6 8.55 -2.60 16.79; As75 4.88 -1.96 18.00; As76 6.65 -3.74 17.97"}]}, "notes_on_the_results": {"doubts": ["With the molecule on it, the slab's own As1–As5 and As4–As6 parted, so the adsorption energy includes that opening."]}, "run_times": ["relaxations with the learned potential PET-MAD and D3(BJ), 2 runs (76 atoms): 128 to 420 s each on 8 vCPUs (AMD EPYC, Intel Xeon).", "r²SCAN+rVV10 relaxation in our DFT code, with the learned potential PET-MAD choosing the steps, 11 runs (74 to 76 atoms): 45 to 585 s each on 16 vCPUs (AMD EPYC, Intel Xeon).", "r²SCAN+rVV10 single point in our DFT code, with a search for lower electronic states, 11 runs (74 to 76 atoms): 86 to 445 s each on 16 vCPUs (AMD EPYC, Intel Xeon, Intel Xeon Platinum 8488C).", "rev-vdW-DF2 single point in our DFT code, with a search for lower electronic states, 2 runs (74 to 76 atoms): 185 to 262 s each on 16 vCPUs (Intel Xeon).", "RPBE single point in our DFT code, with a search for lower electronic states, 2 runs (74 to 76 atoms): 94 to 130 s each on 16 vCPUs (Intel Xeon).", "HSE06-D3(BJ) single point in our DFT code, with a search for lower electronic states (74 atoms): 493 s on 16 vCPUs (AMD EPYC).", "ωB97M-V single point in our DFT code, with a search for lower electronic states (74 atoms): 3,688 s on 16 vCPUs (Intel Xeon).", "r²SCAN+rVV10 relaxation of a molecule in our DFT code, with the learned potential PET-MAD choosing the steps (2 atoms): 14 s on 8 vCPUs (AMD EPYC).", "r²SCAN+rVV10 single point of a molecule in our DFT code, with a search for lower electronic states (2 atoms): 20 s on 8 vCPUs (AMD EPYC).", "rev-vdW-DF2 single point of a molecule in our DFT code, with a search for lower electronic states (2 atoms): 10 s on 8 vCPUs (AMD EPYC).", "RPBE single point of a molecule in our DFT code, with a search for lower electronic states (2 atoms): 8 s on 8 vCPUs (AMD EPYC).", "HSE06-D3(BJ) single point of a molecule in our DFT code, with a search for lower electronic states (2 atoms): 11 s on 8 vCPUs (AMD EPYC).", "ωB97M-V single point of a molecule in our DFT code, with a search for lower electronic states (2 atoms): 32 s on 8 vCPUs (AMD EPYC).", "HSE06-D3(BJ) single point in our DFT code, with a search for lower electronic states (76 atoms): 28 s on one H100.", "ωB97M-V single point in our DFT code, with a search for lower electronic states (76 atoms): 49 s on one H100."]}